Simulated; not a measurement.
{"formula": "CaAgZn", "space_group": "Pnma", "property": "relaxed structure and formation energy", "method": {"name": "r²SCAN", "program": "dft", "known_error": "On alloys and other crystals with few anions or none in our tests, it missed measured formation enthalpies by 0.05 eV per atom and volumes by 1.5% on average. Its competing phases and elements may have used any of our builds. Put on one zero, their energies agreed within 0.13 meV per atom in nine of ten, but about one magnetic run in fifty ended in another state."}, "notes": ["A learned potential took the relaxation's first steps, and DFT finished it. No distortion of lower symmetry was looked for, except any that an order of spins or orbitals brings, so the crystal may be unstable against one.", "The hull is built from a list of measured and predicted phases of these elements, in the same method. Most of those were relaxed by a learned potential and then loosely by DFT, which in a few left the potential's cell as it was.", "In our tests the cohesive energies of 22 transition metals missed by 0.4 eV per atom on average, and a compound carries its elements' errors in proportion.", "The states at the Fermi level are averaged over about 0.1 eV.", "The formation energy is relative to fcc Ca, fcc Ag and hcp Zn."], "structure": {"cell": {"a": 7.366, "b": 4.63, "c": 7.667}, "sites": [["Ca", "4c", 0.0027, 0.25, 0.1984], ["Ag", "4c", 0.3077, 0.25, 0.9107], ["Zn", "4c", 0.1856, 0.25, 0.5839]], "relaxed_in": "r²SCAN", "before_relaxation": {"source": "a calculated one from the Open Quantum Materials Database", "space_group": "Pnma", "cell": {"a": 7.352, "b": 4.647, "c": 7.864}, "sites": [["Ca", "4c", 0.0032, 0.25, 0.2005], ["Ag", "4c", 0.2998, 0.25, 0.9085], ["Zn", "4c", 0.1856, 0.25, 0.5819]]}}, "values": {"formation_energy_eV_per_atom": -0.303, "energy_above_hull_meV_per_atom": 0, "cohesive_energy_eV_per_atom": 2.44, "band_gap_eV": 0.0, "states_at_fermi_level_per_eV_per_atom": 0.55, "unenhanced_sommerfeld_coefficient_mJ_per_K2_per_mol_of_atoms": 1.3, "density_g_per_cm3": 5.42, "volume_Å3_per_atom": 21.79, "magnetic_order": "none", "dimensions_of_bonding": 3, "is_polar": false, "nearest_neighbours_Å": {"Ag–Zn": 2.66, "Ca–Ag": 3.15}, "neighbours": {"Ca": "6 Ag at 3.15 to 3.36 Å, 6 Zn at 3.17 to 3.38 Å and 4 Ca (2 at 3.77 and 2 at 3.82 Å)", "Ag": "4 Zn (1 at 2.66, 2 at 2.67 and 1 at 2.78 Å) and 6 Ca at 3.15 to 3.36 Å", "Zn": "4 Ag (1 at 2.66, 2 at 2.67 and 1 at 2.78 Å) and 6 Ca at 3.17 to 3.38 Å"}, "shortest_distances_of_other_pairs_Å": {"Zn–Zn": 3.81, "Ag–Ag": 3.91}, "lowest_mixture_of_other_formulas": [{"formula": "Ca2Ag3Zn", "space_group": "Cm", "share_of_atoms": 0.667, "formation_energy_eV_per_atom": -0.294, "structure_is_from": "OQMD"}, {"formula": "CaZn2", "space_group": "Imma", "share_of_atoms": 0.333, "formation_energy_eV_per_atom": -0.318, "structure_is_from": "the Materials Project"}], "energy_above_that_mixture_meV_per_atom": -1}, "notes_on_the_results": {"notes": ["Another structure of this formula, one from the Materials Project in space group C2/m, lies 4 meV per atom above the crystal, which counts as a tie, and has nearly the same volume.", "No lower state came from starting with parallel or opposed spins."]}, "run_times": {"relaxation_and_ground_state": ["The learned potential PET-MAD, first guess at the structure, which DFT may not use (12 atoms): 7 s on 4 vCPUs (AMD EPYC).", "r²SCAN single point, 7 runs (12 atoms): from 16 s (128 k-points, light settings) to 47 s (128 k-points, spin-polarised, light settings) on 4 vCPUs, summing to 3.4 min.", "r²SCAN single point, 4 runs: from 8 s (12 atoms, 350 k-points) to 32 s (24 atoms, 64 k-points, spin-polarised, light settings) on 16 vCPUs (Intel Xeon), summing to 75 s.", "r²SCAN relaxation (12 atoms, 144 k-points, 5 steps): 12 s on 16 vCPUs (Intel Xeon).", "r²SCAN single point with band energies (12 atoms, 200 k-points, bands at 186 k-points): 17 s on 16 vCPUs (Intel Xeon).", "Together these used 42 vCPU-minutes."]}}